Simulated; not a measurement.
{"formula": "MnAgAu2", "space_group": "P4/mmm", "property": "relaxed structure and formation energy", "method": {"name": "r²SCAN", "program": "dft", "known_error": "On magnetic metals in our tests, it missed measured formation enthalpies by 0.08 eV per atom and volumes by 2% on average. Its competing phases and elements may have used any of our builds. Put on one zero, their energies agreed within 0.13 meV per atom in nine of ten, but about one magnetic run in fifty ended in another state."}, "notes": ["A learned potential took the relaxation's first steps, and DFT finished it. No distortion of lower symmetry was looked for, except any that an order of spins or orbitals brings, so the crystal may be unstable against one.", "The values with spin–orbit coupling rest on a further run, with no atom moved and the spins started along c. All the others leave it out.", "The hull is built from a list of measured and predicted phases of these elements, in the same method. Most of those were relaxed by a learned potential and then loosely by DFT, which in a few left the potential's cell as it was.", "In our tests the cohesive energies of 22 transition metals missed by 0.4 eV per atom on average, and a compound carries its elements' errors in proportion.", "The states at the Fermi level are averaged over about 0.1 eV.", "The formation energy is relative to antiferromagnetic δ-Mn (lower in r²SCAN than its usual form), fcc Ag and fcc Au.", "Our list of phases has no other structure of this formula, so none was compared.", "r²SCAN can give a metal moments that are too large, or that the real one lacks, and can choose the wrong order."], "structure": {"cell": {"a": 3.217, "c": 6.575}, "sites": [["Mn", "1a", 0, 0, 0], ["Ag", "1b", 0, 0, 0.5], ["Au", "2h", 0.5, 0.5, 0.2344]], "relaxed_in": "r²SCAN", "before_relaxation": {"source": "a calculated one from the Alexandria database", "space_group": "P4/mmm", "cell": {"a": 3.103, "c": 7.197}, "sites": [["Mn", "1a", 0, 0, 0], ["Ag", "1b", 0, 0, 0.5], ["Au", "2h", 0.5, 0.5, 0.2311]]}}, "values": {"formation_energy_eV_per_atom": -0.203, "energy_above_hull_meV_per_atom": 27, "cohesive_energy_eV_per_atom": 3.44, "band_gap_eV": 0.0, "states_at_fermi_level_per_eV_per_atom": 0.31, "unenhanced_sommerfeld_coefficient_mJ_per_K2_per_mol_of_atoms": 0.74, "density_g_per_cm3": 13.59, "volume_Å3_per_atom": 17.01, "magnetic_order": "ferromagnetic", "kind_of_order_is_decided_in_this_method": true, "net_moment_μB_per_formula_unit": 4.36, "formation_energy_with_spin_orbit_eV_per_atom": -0.207, "band_gap_with_spin_orbit_eV": 0.0, "states_at_fermi_level_with_spin_orbit_per_eV_per_atom": 0.31, "dimensions_of_bonding": 3, "is_polar": false, "nearest_neighbours_Å": {"Mn–Au": 2.75, "Ag–Au": 2.87}, "neighbours": {"Mn": "8 Au at 2.75 Å, 4 Mn at 3.22 Å and 2 Ag at 3.29 Å", "Ag": "8 Au at 2.87 Å, 4 Ag at 3.22 Å and 2 Mn at 3.29 Å", "Au": "4 Mn at 2.75 Å, 4 Ag at 2.87 Å and 5 Au (1 at 3.08 and 4 at 3.22 Å)"}, "lowest_mixture_of_other_formulas": [{"formula": "Mn2Au3", "space_group": "I4/mmm", "share_of_atoms": 0.417, "formation_energy_eV_per_atom": -0.326, "structure_is_from": "Alexandria"}, {"formula": "Ag3Au", "space_group": "Pm-3m", "share_of_atoms": 0.333, "formation_energy_eV_per_atom": -0.059, "structure_is_from": "the Materials Project"}, {"formula": "MnAu2", "space_group": "I4/mmm", "share_of_atoms": 0.25, "formation_energy_eV_per_atom": -0.299, "structure_is_from": "the Materials Project"}], "energy_above_that_mixture_meV_per_atom": 27}, "run_times": {"relaxation_and_ground_state": ["The learned potential PET-OMat, first guess at the structure, which DFT may not use (4 atoms): 13 s on 4 vCPUs (AMD EPYC).", "r²SCAN single point, 18 runs (spin-polarised): from 6 s (4 atoms, 432 k-points, light settings) to 51 s (8 atoms, 676 k-points) on 4 vCPUs (Intel Xeon), summing to 6.5 min.", "r²SCAN single point, 2 runs (16 atoms, spin-polarised): 21 s (128 k-points, light settings) and 51 s (900 k-points) on 16 vCPUs (Intel Xeon).", "r²SCAN relaxation, 2 runs (4 atoms, spin-polarised): 18 s (512 k-points, 6 steps) and 48 s (576 k-points, 11 steps) on 4 vCPUs (Intel Xeon).", "r²SCAN relaxation, 5 runs (spin-polarised): from 15 s (8 atoms, 676 k-points, 6 steps) to 93 s (4 atoms, 3,600 k-points, 15 steps) on 16 vCPUs, summing to 3.5 min.", "r²SCAN single point with band energies (4 atoms, 3,600 k-points, bands at 277 k-points, spin-polarised): 11 s on 16 vCPUs (AMD EPYC).", "r²SCAN single point with density of states (4 atoms, 2,000 k-points, spin-polarised): 43 s on 4 vCPUs (Intel Xeon).", "r²SCAN+SOC single point with density of states (4 atoms, 2,000 k-points): 33 s on 16 vCPUs (Intel Xeon).", "Together these used 2.0 vCPU-hours."]}}